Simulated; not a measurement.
{"formula": "Sr2MgTaO6", "space_group": "Fm-3m", "property": "band gap", "method": {"name": "HSE06, without phonons or spin–orbit coupling", "program": "dft", "known_error": "In our tests HSE06 and r²SCAN disagreed on which magnets are half-metals, as on Co₂MnSi and Co₂FeSi, and we have no test of one spin's gap against measurement."}, "notes": ["HSE06 exaggerates a metal's splitting of the spins, and can make a half-metal of one that really has no such gap, or no moments.", "The calculation keeps the crystal's symmetry, so it could miss a gap that needs orbitals or charges to order, or atoms to pair.", "The remaining notes are on the crystal's structure and ground state.", "r²SCAN can give a metal moments that are too large, or that the real one lacks, and can choose the wrong order."], "caution": "The crystal's structure or ground state is in some doubt; see the notes after the results.", "values": {"band_gap_eV": 0.0, "gap_of_one_spin_eV": 6.17, "sizes_of_the_largest_moments_within_atomic_spheres_μB": {"O": 0.18}}, "structure": {"cell": {"a": 8.006}, "sites": [["Sr", "8c", 0.25, 0.25, 0.25], ["Mg", "4a", 0, 0, 0], ["Ta", "4b", 0.5, 0.5, 0.5], ["O", "24e", 0.2538, 0, 0]], "relaxed_in": "r²SCAN", "starting_structure": "a calculated one from the Alexandria database"}, "ground_state": {"method": "r²SCAN", "program": "dft", "energy_above_hull_meV_per_atom": 87, "band_gap_eV": 0.0, "band_gap_with_spin_orbit_eV": 0.0, "magnetic_order": "ferromagnetic"}, "notes_on_the_results": {"notes": ["It is a half-metal in HSE06: the majority spin has a gap of 6.17 eV, with the Fermi level about 0.5 eV above the gap's lower edge.", "In r²SCAN it is a half-metal too.", "The remaining notes are on the crystal's structure and ground state.", "The crystal's carriers and moments are those of holes in its anions' p bands. A functional without exact exchange spreads such holes too far, and so can a hybrid on the same symmetric structure. A real crystal would probably trap them, on single anions or in bonds between two, and not be a magnetic metal."]}, "run_times": {"this_property": ["HSE06 single point with band energies (10 atoms, 5×5×5 k-mesh, bands at 5 k-points, spin-polarised): 27 s on 16 vCPUs (AMD EPYC).", "PBEsol+U single point (10 atoms, 3×3×3 k-mesh, spin-polarised): 8 s on 4 vCPUs (AMD EPYC).", "HSE06 single point (10 atoms, 5×5×5 k-mesh, spin-polarised): 17 s on 16 vCPUs (AMD EPYC).", "Together these used 12 vCPU-minutes."]}}